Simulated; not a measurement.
{"material": "amorphous ZnSnO₃", "defect": "Ga in place of Zn", "method": "These results are calculated by density functional theory, in the hybrid HSE06 unless a key names another functional. The film is modelled by 6 periodic cells, with no surface, which were chosen from 8 for a low energy and a wide gap. First the learned potential PET-MAD-S 1.6 quenched them from the melt at about 60 K/ps, with springs to keep hot anions from pairing. r²SCAN then aged each by keeping whichever of over 100 local disturbances lowered it, and r²SCAN+rVV10 relaxed it to zero stress. Plain r²SCAN then relaxed its atoms once more. Each site is a random Zn atom of a cell. The film only relaxes about the defect, and isn't melted or annealed with it, so an impurity that was there during growth may be bonded otherwise. Our plane-wave PAW DFT code relaxed each charge at fixed volume and spin, first in r²SCAN (500 eV) from distorted starts and from the neighbouring charges' structures, and then in HSE06 (450 eV) from the best of those, at the k-point (¼, ¼, ¼), with Γ too for the band edges. Spin–orbit coupling and zero-point motion are left out. Charged cells have Kumagai and Oba's correction, and vertical levels that of Gake et al., both in our own code, with the film's dielectric constants from perturbation theory in r²SCAN, at Γ in one to three of its cells.", "known_error": "In our tests, mostly on vacancies, H and main-group guests in oxides and nitrides, a site's thermodynamic level in HSE06 moved by 0.05 eV in VASP at the same structures (root mean square), by 0.2 in a cell four times as large, and by 0.2 with 60% more starts, which moved a mean of six sites by 0.1. Most hardly moved, and a few by 1 eV or more. Those starts moved HSE06's vertical levels by 0.4 eV, and formation energies in both HSE06 and r²SCAN by 0.2, apart from two sites in Si₃N₄. Where we compared them, HSE06's gaps of such cells lay from about 1.5 eV under measured ones (SiO₂ and AlN) to about 1 over (Nb₂O₅), so whether a level near an edge is in a real film's gap isn't settled.", "check_against_measurements": "In HSE06, eleven vertical levels in amorphous oxides were 0.9 eV from measured absorption, photoemission and detrapping energies (root mean square), which misses our bar of 0.6, though an absorption also has the attraction that these leave out. The error in a change was 1.2 eV, against 2.1 for predicting none. HSE06's thermodynamic levels in two silicate glasses failed against redox potentials in melts: under 80% of pairs were in order, and changes were worse than predicting none. A melt compensates each charge and these cells don't, and the errors follow the defect's charge, by about 1 eV for each unit.", "definitions": "A level is the Fermi level at which two relaxed charges are equal in energy, whatever barrier lies between them. A vertical level keeps the atoms of its first charge, and has no attraction between electron and hole. Each method's edges are its own highest filled and lowest empty levels of the same cell with nothing added. They can be tail states, and they and the film's own traps can lie on the miscoordinated atoms that a fast quench leaves. U is the level at which a charge gains an electron less that at which it loses one. It is given only at sites where every carrier is on or beside the defect, and the spin on the Ga changes in both steps with no bond between anions made or broken, so its mean needn't be the difference of the mean levels. A carrier counts as spread if under about half of it lies in a sphere of 15 atoms' volume. So small a cell can't hold a shallow, hydrogen-like state. A state with no unpaired electron is spin-restricted. Each method has its own state of each charge, which is the lowest that it found, except that one with a spread carrier has to be 0.7 eV lower to count, and one with a carrier trapped elsewhere 0.5 eV. Charges that weren't tried can be lower, as the film itself can trap further carriers. A bond is any contact within 0.45 Å of the covalent radii's sum that no third atom bridges at over 80°. Formation energies have the Fermi level at the method's own valence edge, and exchange atoms with α-Ga and hcp Zn. They leave out what the glass itself gained, where undoing the defect shows a gain. If the Ga held all the change, its formal valence would be the charge plus 2. An atom's spin or share is that in its Voronoi cell.", "charges_tried": ["+1", "0", "−1"], "site": "3 of 6", "place_angstrom": [2.88, 10.1, 2.59], "bonds_of_the_Zn_that_was_there_in_r2scan": "O at 2.00, O at 2.02, O at 2.11, O at 2.12, O at 2.14, O at 2.24 Å", "the_host_cells_atoms_by_number_of_bonds_in_r2scan": {"O": {"2": 1, "3": 41, "4": 21}, "Sn": {"5": 8, "6": 13}, "Zn": {"3": 1, "4": 14, "5": 4, "6": 2}}, "structure_before_relaxing_made_from_the_r2scan_host": {"lattice_angstrom": [[10.747, 0.144, -0.182], [0.147, 10.526, 0.049], [-0.184, 0.046, 11.18]], "positions_angstrom": {"O1": [6.82, 2.32, 3.03], "O2": [4.35, 3.52, 1.99], "O3": [1.56, 0.94, 6.04], "O4": [7.08, 4.97, 2.16], "O5": [7.14, 5.18, 10.19], "O6": [6.42, 7.55, 11.11], "O7": [0.71, 6.9, 3.34], "O8": [3.23, 8.12, 7.2], "O9": [0.74, 7.63, 8.94], "O10": [10.51, 2.65, 7.23], "O11": [6.97, 9.9, 4.93], "O12": [10.38, 9.88, 4.13], "O13": [8.14, 3.71, 7.45], "O14": [9.22, 7.09, 1.08], "O15": [3.57, 2.72, 4.44], "O16": [8.65, 7.45, 4.79], "O17": [3.98, 8.42, 2.37], "O18": [5.56, 3.56, 8.51], "O19": [9.0, 10.28, 1.5], "O20": [3.34, 8.8, 10.35], "O21": [5.9, 2.5, 5.88], "O22": [1.92, 6.29, 5.55], "O23": [2.6, 9.15, 4.46], "O24": [1.3, 2.21, 9.91], "O25": [6.49, 4.95, 4.73], "O26": [5.84, 9.94, 0.78], "O27": [9.66, 2.1, 3.39], "O28": [3.05, 2.8, 7.58], "O29": [10.32, 4.84, 9.75], "O30": [8.89, 2.28, 9.84], "O31": [3.14, 5.52, 3.11], "O32": [10.57, 8.87, 6.55], "O33": [1.15, 9.35, 1.92], "O34": [1.94, 5.27, 8.32], "O35": [4.54, 6.24, 0.67], "O36": [6.33, 1.92, 11.17], "O37": [4.6, 0.31, 3.54], "O38": [4.3, 4.94, 6.59], "O39": [1.01, 3.81, 4.9], "O40": [1.94, 10.29, 8.63], "O41": [1.55, 3.63, 1.38], "O42": [9.92, 10.72, 8.69], "O43": [3.38, 4.0, 10.57], "O44": [7.91, 9.71, 10.26], "O45": [10.13, 5.88, 6.5], "O46": [10.47, 9.08, 10.67], "O47": [4.6, 10.59, 6.8], "O48": [6.67, 6.29, 7.18], "O49": [10.79, 1.36, 0.62], "O50": [6.79, 7.93, 2.67], "O51": [8.1, 8.82, 7.16], "O52": [8.65, 0.95, 5.89], "O53": [4.24, 0.82, 9.42], "O54": [1.63, 6.42, 0.53], "O55": [9.17, 5.02, 3.72], "O56": [5.76, 8.98, 8.79], "O57": [9.34, 3.94, 0.85], "O58": [4.66, 6.38, 8.94], "O59": [1.47, 1.1, 3.34], "O60": [4.83, 7.46, 4.8], "O61": [6.83, 0.99, 8.24], "O62": [3.39, 1.13, 1.27], "O63": [8.62, 7.1, 9.06], "Sn64": [8.69, 1.75, 7.75], "Sn65": [4.8, 8.21, 0.55], "Sn66": [8.45, 3.46, 2.54], "Sn67": [10.47, 0.45, 2.45], "Sn68": [0.3, 7.62, 1.49], "Sn69": [7.52, 6.29, 3.62], "Sn70": [10.86, 5.73, 4.62], "Sn71": [1.47, 1.63, 7.98], "Sn72": [6.08, 0.25, 10.08], "Sn73": [10.66, 3.22, 10.93], "Sn74": [2.84, 7.24, 4.0], "Sn75": [9.73, 8.71, 8.5], "Sn76": [3.09, 5.03, 1.15], "Sn77": [2.69, 2.49, 2.64], "Sn78": [3.8, 9.54, 8.42], "Sn79": [9.28, 0.36, 10.7], "Sn80": [6.56, 6.97, 9.16], "Sn81": [8.96, 9.43, 5.39], "Sn82": [5.5, 9.03, 3.79], "Sn83": [6.33, 4.29, 6.68], "Sn84": [3.76, 4.58, 8.67], "Zn85": [6.49, 9.94, 7.06], "Zn86": [1.63, 7.0, 7.34], "Zn87": [8.45, 6.78, 6.69], "Zn88": [1.22, 9.57, 5.7], "Zn89": [3.29, 12.52, 10.73], "Zn90": [3.48, 0.83, 5.2], "Zn91": [1.49, 9.11, 10.17], "Zn92": [0.2, 2.08, 5.11], "Zn93": [7.9, 8.67, 1.0], "Zn94": [4.91, 1.86, 7.58], "Zn95": [9.08, 5.74, -0.34], "Zn96": [4.62, 6.89, 6.7], "Zn97": [2.78, 4.05, 5.71], "Zn98": [1.08, 5.97, 9.87], "Zn99": [5.31, 3.67, 3.74], "Zn100": [6.99, 3.27, 9.94], "Zn101": [7.03, 1.41, 4.76], "Zn102": [5.46, 1.4, 1.66], "Zn103": [10.04, 4.49, 7.8], "Zn104": [6.26, 5.5, 0.57], "Ga105": [2.88, 10.1, 2.59]}}, "gap_in_hse06_ev": 2.51, "gap_in_r2scan_ev": 1.28, "levels": [{"charges": "+1/0", "above_valence_edge_in_hse06_ev": null, "below_conduction_edge_in_hse06_ev": null, "notes_on_hse06": ["Here there is no value, as a carrier is spread over the cell at charge 0."]}, {"charges": "0/−1", "above_valence_edge_in_hse06_ev": null, "below_conduction_edge_in_hse06_ev": null, "notes_on_hse06": ["Here there is no value, as a carrier is spread over the cell at charge 0 and −1."]}], "states_in_hse06": [{"charge": "+1", "unpaired_electrons": 0, "lowest_of_the_charges_tried_at_fermi_levels": "throughout the gap", "formation_energy_in_r2scan_ev": -2.54, "correction_included_in_hse06_ev": 0.13, "bonds_of_the_added_Ga": "O at 1.94, O at 1.94, O at 1.97, O at 1.98, O at 2.02, O at 2.13 Å", "unpaired_electrons_tried_in_either_method": [0], "starts": {"HSE06": 1, "r²SCAN": 6}, "largest_force_ev_per_angstrom": 0.025, "relaxed_positions_of_atoms_that_moved_over_0.15_angstrom": {"O23": [2.47, 9.06, 4.37], "O37": [4.35, 0.19, 3.64], "Zn90": [3.48, 0.95, 5.31], "Zn92": [0.07, 2.11, 5.24], "Zn102": [5.47, 1.62, 1.56]}}, {"charge": "0", "unpaired_electrons": 1, "carriers": "some spread over the cell", "bonds_of_the_added_Ga": "O at 1.94, O at 1.95, O at 1.97, O at 1.98, O at 2.02, O at 2.13 Å", "atoms_with_most_spin": [{"atom": "Sn69", "spin": 0.03, "from_the_added_atom_angstrom": 6.1, "bonds": "O at 2.00, O at 2.01, O at 2.02, O at 2.04, O at 2.08 Å"}], "other_minima": [{"uncorrected_energy_over_this_in_hse06_ev": 0.09, "unpaired_electrons": 1}], "unpaired_electrons_tried_in_either_method": [1], "starts": {"HSE06": 2, "r²SCAN": 10}, "largest_force_ev_per_angstrom": 0.025, "relaxed_positions_of_atoms_that_moved_over_0.15_angstrom": {"O23": [2.47, 9.05, 4.38], "O37": [4.35, 0.19, 3.64], "Zn90": [3.48, 0.96, 5.31], "Zn92": [0.06, 2.11, 5.24], "Zn102": [5.48, 1.58, 1.57]}}, {"charge": "−1", "unpaired_electrons": 0, "carriers": "some spread over the cell", "bonds_of_the_added_Ga": "O at 1.89, O at 1.97, O at 1.97, O at 2.02, O at 2.03, O at 2.12 Å", "unpaired_electrons_tried_in_either_method": [0, 2], "starts": {"HSE06": 2, "r²SCAN": 30}, "largest_force_ev_per_angstrom": 0.013, "relaxed_positions_of_atoms_that_moved_over_0.15_angstrom": {"O2": [4.08, 3.11, 2.1], "O9": [0.73, 7.49, 8.81], "O14": [9.33, 7.16, 0.97], "O15": [3.54, 2.81, 4.71], "O20": [3.28, 8.63, 10.28], "O22": [1.96, 6.15, 5.5], "O31": [3.01, 5.26, 3.1], "O35": [4.59, 6.18, 0.92], "O37": [4.43, 0.3, 3.36], "O39": [0.96, 3.73, 4.71], "O43": [3.49, 3.87, 10.62], "O46": [10.69, 9.19, 10.62], "O58": [4.73, 6.32, 9.18], "O59": [1.63, 1.13, 3.2], "O60": [4.81, 7.42, 4.65], "O62": [2.93, 0.39, 0.76], "Sn68": [0.42, 7.64, 1.37], "Sn75": [9.91, 8.74, 8.46], "Sn76": [3.15, 4.88, 1.1], "Sn77": [2.26, 3.04, 3.19], "Zn91": [1.79, 9.9, 10.74], "Zn92": [-0.13, 2.01, 5.35], "Zn96": [4.74, 6.9, 6.57], "Zn97": [2.73, 4.11, 6.01], "Zn99": [5.26, 3.52, 3.86]}}]}